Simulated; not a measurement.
{"capacitor": "A film of polar (Pca2₁) HfO₂ (111), 6 cation planes thick, at the polar bulk's lattice, between Pt(111) electrodes", "model": "It's a periodic stack at 0 K, which starts as one domain with abrupt, coherent interfaces, though the search may move their outermost anions. One slab of the electrode joins the film's top to the next image's bottom, which shorts the capacitor. The cell's area is 44.9 Å², each plane has 4 of the film's cations, and the electrodes are strained onto it. Unless a change is named, the film starts stoichiometric, with each face ending in a whole plane of O, one for each outermost cation. Its polar axis is at about 55° to its normal. Polarisation is counted from the cubic fluorite's, with every O kept between its two planes of cations.", "method": "Plane-wave PAW DFT in VASP 6.6.1 at 520 eV, with 4 irreducible k-points, Gaussian smearing of 0.15 eV and no spin. For each face the learned potential PET-MAD proposed structures, from a basin-hopping search of the registry and the outermost atoms' places, at one orientation of the electrode. Where it found several low ones, they were ranked by three DFT steps each, in a film of 4 cation planes whose middle was held as in the bulk. The whole stack's atoms and its third cell vector were then relaxed in r²SCAN+rVV10, with PET-MAD proposing the steps. Every other method is a single point on that structure. A barrier is the distance from the Fermi level to the film's band edge, extrapolated to its outermost cations along the straight line of the electrostatic potential at its middle's atoms, whose slope is the field. In a polar (001) fluorite that line is fitted with a tail from each face, which falls to 31% a plane, so its field is the one that the middle would have without the faces' distortions. r²SCAN+rVV10's edges are those of a crystal that repeats the film's middle, on a Γ-centred mesh and without spin–orbit coupling. Each other method's edges are those, moved by its difference from r²SCAN+rVV10 in the bulk. r²SCAN+rVV10, PBEsol, LDA and RPBE, whose gaps are too small, are each self-consistent in the whole stack, as is TASK, whose gap is wider. The values with HSE06's edges keep r²SCAN+rVV10's potential and Fermi level in the stack. The polarisation is the Berry phase of the crystal that repeats the middle, and the displacement field adds the electrons' response to the film's field, by PBEsol's optical permittivity. A layer's offset is null where it lacks a fifth or more of the bulk's anions. A contact is a pair within 1.2 times the sum of its covalent radii, and isn't a bond where anions lie between two metals.", "known_errors": "These ideal interfaces miss our marks against measured ones, which are rough, oxidised and full of defects. Our 52 barriers with HSE06's edges are a mean of 0.6 eV (28%) off, counting three that we couldn't calculate as wholly wrong, and their changes between electrodes 0.47 eV (94%), with 71% of signs right. In GaN the Fermi level always came out too near the valence band, by up to 1.2 eV. In our own tests, HSE06 in the whole stack differed from its edges alone by a mean of 0.15 eV, and by up to 0.7 (25%). An electrode twice as thick moved two stacks' barriers by up to 0.07 eV (3%), and Quantum ESPRESSO matched VASP's PBEsol barriers to a mean of 0.01 eV (under 1%). The barriers' changes on switching also miss our mark. Eight are a mean of 0.7 eV (130%) from measured ones, which is worse than guessing no change. SrRuO₃'s screening length on BaTiO₃ is 2.1 and 3.4 times two measured ones. An electrode twice as thick moved two stacks' changes by 0.05 eV (14 and 10%). Faces of nearly the same energy can have very different barriers, and the search can miss a lower one. Between HfO₂, Hf₀.₅Zr₀.₅O₂ and ZrO₂ on one electrode, beyond the usual shift between those films, 30% of the barriers differed by over 0.25 eV (14% of their mean), and the worst by 2.5 eV, which can reverse the change on switching. So such a difference may come from the face that was found, and not from the film or electrode.", "numerical_checks": "The relaxation took 9 DFT points, and left a largest force of 0.029 eV/Å. A single point with spin ended with no moment over 0.05 µB. A finer k-mesh moves PBEsol's barriers by up to 0.014 eV (0.3% of its gap), and the voltage across the film from 0.102 to 0.116 V (by 13%).", "the_film's_bulk": {"lattice": "stress-free", "atoms_in_its_cell": 12, "that_cell's_r²SCAN+rVV10_edges_A": [5.221, 5.012, 5.035], "angles_deg": [90.0, 90.0, 90.0], "gaps_eV": {"r²SCAN+rVV10": 4.95, "PBEsol": 4.36, "LDA": 4.28, "RPBE": 4.54, "TASK": 5.82, "HSE06": 6.12}, "the_polar_phase's_r²SCAN+rVV10_polarisation_across_the_film_uC_per_cm2": 32.0, "its_PBEsol_optical_permittivity": 5.09}, "the_electrodes": {"crystal": "fcc Pt", "face": "Pt(111)", "r²SCAN+rVV10_bulk_a_b_c_A": [3.935, 3.935, 3.935], "principal_strains_to_fit_the_film_percent": [-0.9, -3.5], "atomic_planes": 5, "atoms_in_its_first_plane": {"Pt": 7}}, "on_switching": {"about": "The downward state is the upward one inverted. Each polarity has its own lowest interfaces, so these include any change in their bonding or registry, which a real electrode may not follow. The effective screening length is ε₀ times the barrier's change over the displacement field's, and is negative where that bonding outweighs the imperfect screening.", "either_electrode": {"electron_barrier_with_the_polarisation_pointing_away_less_towards_it_eV": {"r²SCAN+rVV10": -0.12, "PBEsol": -0.1, "LDA": -0.1, "RPBE": -0.11, "TASK": -0.12, "the_methods_agree_in_sign": "yes", "PBEsol_on_a_finer_k-mesh": -0.12}, "r²SCAN+rVV10_effective_screening_length_A": -0.016}}, "polarised_upwards": {"outcome": "It stays polar, with 103% of the bulk's polarisation across its middle.", "between_the_outermost_cation_planes_A": 14.68, "barriers_at_the_bottom_and_top_eV": {"HSE06's edges on r²SCAN+rVV10's line-up": {"for_electrons": [3.1, 3.22], "for_holes": [3.03, 2.91]}, "r²SCAN+rVV10": {"for_electrons": [2.68, 2.8], "for_holes": [2.28, 2.16]}, "PBEsol": {"for_electrons": [2.37, 2.47], "for_holes": [2.01, 1.91]}, "LDA": {"for_electrons": [2.28, 2.38], "for_holes": [2.01, 1.91]}, "RPBE": {"for_electrons": [2.49, 2.6], "for_holes": [2.06, 1.96]}, "TASK": {"for_electrons": [3.28, 3.4], "for_holes": [2.55, 2.43]}, "PBEsol_on_a_finer_k-mesh": {"for_electrons": [2.37, 2.48], "for_holes": [2.01, 1.89]}}, "upward_field_in_the_film_MV_per_cm": {"r²SCAN+rVV10": 0.8, "PBEsol": 0.7, "LDA": 0.7, "RPBE": 0.7, "TASK": 0.8}, "r²SCAN+rVV10_in_the_middle": {"upward_polarisation_of_its_structure_at_no_field_uC_per_cm2": 32.9, "upward_displacement_field_uC_per_cm2": 33.2, "strain_across_the_film_percent": 0.0}, "r²SCAN+rVV10_cation_planes_from_the_bottom": {"height_A": [0.0, 2.94, 5.88, 8.82, 11.75, 14.68], "cations'_offset_above_their_layer's_anions_A": [0.14, 0.17, 0.17, 0.17, 0.17, 0.23], "that_offset_in_the_bulk_A": [0.17, 0.17, 0.17, 0.17, 0.17, 0.17], "states_at_the_Fermi_level_per_eV_and_cation": [0.026, 0.0015, 8e-05, 0.00015, 0.0026, 0.036], "cations'_mean_Bader_charge_e": [2.61, 2.66, 2.66, 2.66, 2.66, 2.58]}, "r²SCAN+rVV10_interfaces": {"bottom": {"outermost_cations_to_the_electrode's_first_plane_A": 3.01, "that_plane's_buckling_A": 0.41, "outermost_non-metals'_heights_beyond_those_cations_A": {"O": [0.71, 0.74, 0.88, 1.07]}, "contacts_from_the_film_to_the_electrode": [{"pair": "O–Pt", "per_nm2": 8.9, "shortest_and_mean_A": [2.05, 2.17]}, {"pair": "Hf–Pt", "per_nm2": 20.1, "shortest_and_mean_A": [2.97, 3.35]}], "Bader_charge_of_the_electrode's_nearer_half_e_per_nm2": 0.57, "outermost_non-metals'_mean_Bader_charges_e": {"O": -1.21}, "search": "PET-MAD relaxed 192 structures, and DFT tried 4. In J/m² over the chosen one they had 0.02, 0.01, 0.00, 0.03 in r²SCAN+rVV10, roughly, and -0.02, -0.02, 0.00, 0.01 on PET-MAD."}, "top": {"outermost_cations_to_the_electrode's_first_plane_A": 2.78, "that_plane's_buckling_A": 0.35, "outermost_non-metals'_heights_beyond_those_cations_A": {"O": [-0.23, 0.43, 0.78, 0.84]}, "contacts_from_the_film_to_the_electrode": [{"pair": "O–Pt", "per_nm2": 4.5, "shortest_and_mean_A": [2.06, 2.06]}, {"pair": "Hf–Pt", "per_nm2": 29.0, "shortest_and_mean_A": [2.83, 3.3]}], "Bader_charge_of_the_electrode's_nearer_half_e_per_nm2": -1.83, "outermost_non-metals'_mean_Bader_charges_e": {"O": -1.23}, "search": "PET-MAD relaxed 192 structures, and DFT tried 3. In J/m² over the chosen one they had 0.05, 0.03, 0.00 in r²SCAN+rVV10, roughly, and -0.32, -0.31, 0.00 on PET-MAD."}}, "r²SCAN+rVV10_structure": {"formula": "O48Hf24Pt35", "cell_A": [[-3.471, 6.199, 0.0], [-7.237, 0.0, 0.0], [1.549, -0.915, 30.066]], "only_these_atoms_are_printed": "those from 0.7 Å inside the outermost cations' planes to 3.7 Å outside", "atoms_x_y_z_A": "Pt -3.14 2.60 -3.28; Pt -8.19 4.41 -3.08; Pt -6.11 6.16 -3.03; Pt -5.66 3.50 -2.97; Pt -7.82 1.74 -2.95; Pt -5.25 0.87 -2.88; Pt -3.57 5.20 -2.86; O -7.84 4.65 -1.07; O -1.09 1.75 -0.88; O -3.32 4.43 -0.74; O -5.51 1.29 -0.71; O -5.48 5.46 -0.11; Hf -7.27 0.19 -0.10; Hf -5.14 3.39 -0.05; Hf -3.82 0.16 0.01; Hf -8.89 3.41 0.14; O -3.44 2.18 0.48; O -5.00 5.64 14.08; O -8.58 3.68 14.45; Hf -6.68 4.44 14.55; Hf -3.19 4.48 14.67; Hf -1.02 1.47 14.72; Hf -4.86 1.53 14.78; O -6.54 0.29 15.11; O -2.91 1.75 15.46; O -4.95 3.57 15.52; Pt -7.04 5.24 17.24; Pt -7.60 2.61 17.35; Pt -9.62 4.40 17.48; Pt -4.41 6.15 17.50; Pt -5.55 0.82 17.50; Pt -2.94 1.69 17.52; Pt -5.02 3.52 17.59"}}, "notes_on_the_results": {"doubts": ["In this stack, the bottom electrode's plane 1, counted from the film, rearranged, with atoms 1.0 Å (rms) from its crystal's sites."]}, "run_times": ["r²SCAN+rVV10 relaxation of the film's bulk crystal in VASP (12 atoms): 676 s on 32 vCPUs (AMD EPYC).", "r²SCAN+rVV10, PBEsol, LDA, RPBE, TASK band edges of the film's bulk crystal in VASP (12 atoms): 71 s on 32 vCPUs (AMD EPYC).", "HSE06 band edges of the film's bulk crystal in VASP (12 atoms): 1,942 s on 32 vCPUs (AMD EPYC).", "r²SCAN+rVV10 Berry phases and PBEsol optical permittivity of the film's bulk crystal in VASP (12 atoms): 841 s on 32 vCPUs (AMD EPYC).", "r²SCAN+rVV10 relaxation of an electrode's bulk crystal in VASP (4 atoms): 309 s on 16 vCPUs (AMD EPYC).", "search for an interface's structure with the learned potential PET-MAD, 2 runs (71 atoms): 391 to 423 s each on 32 vCPUs (AMD EPYC).", "first relaxation of a capacitor with the learned potential PET-MAD, 7 runs (83 to 107 atoms): 16 to 20 s each on 8 vCPUs (AMD EPYC, Intel Xeon).", "r²SCAN+rVV10 relaxation of a capacitor in VASP, with steps from PET-MAD, 8 runs (83 to 107 atoms): 878 to 3,604 s each on 32 vCPUs (AMD EPYC, Intel Xeon).", "r²SCAN+rVV10 single point of a capacitor in VASP, with Bader charges by critic2 (107 atoms): 779 s on 32 vCPUs (Intel Xeon).", "PBEsol, LDA, RPBE single points of a capacitor in VASP (107 atoms): 962 s on 32 vCPUs (Intel Xeon).", "PBEsol single point of a capacitor in VASP (107 atoms): 1,109 s on 32 vCPUs (AMD EPYC).", "r²SCAN+rVV10 single point of a capacitor with spin in VASP (107 atoms): 2,237 s on 32 vCPUs (AMD EPYC).", "TASK single point of a capacitor in VASP (107 atoms): 739 s on 32 vCPUs (AMD EPYC).", "r²SCAN+rVV10 band edges and Berry phase of a crystal that repeats the film's middle in VASP (12 atoms): 142 s on 32 vCPUs (AMD EPYC)."]}